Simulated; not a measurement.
{"formula": "InCrO4Cl", "space_group": "C2/m", "property": "spin–orbit splittings at the band edges", "method": {"name": "r²SCAN with spin–orbit coupling", "program": "dft", "known_error": "In our tests on 11 semiconductors with no atom heavier than tellurium, r²SCAN's split-off energies were typically 5% under the measured ones (in Carrier and Wei, arXiv:cond-mat/0403409), while its gaps are usually too narrow, and its spin splittings have had only one test against measurement (Sakano et al., arXiv:1205.3005)."}, "notes": ["The bands, and so the gap, were made self-consistent with spin–orbit coupling, with no atom moved.", "The crystal has an inversion, which with time reversal keeps every level twofold, so no band's spins are split.", "Coordinates of k are in the reciprocal axes of the conventional cell.", "The remaining notes are on the crystal's structure and ground state.", "In a chromate or an alkali metal's vanadate, the gap in r²SCAN can be too wide, as four were by 15 to 23% in our tests."], "structure": {"cell": {"a": 8.771, "b": 6.883, "c": 8.997, "beta": 116.46}, "sites": [["In", "4i", 0.0498, 0, 0.2244], ["Cr", "4i", 0.3103, 0, 0.6621], ["Cl", "4i", 0.2112, 0, 0.0533], ["O", "4i", 0.1307, 0, 0.6757], ["O", "4i", 0.2669, 0, 0.4647], ["O", "8j", 0.076, 0.3084, 0.2463]], "relaxed_in": "r²SCAN", "starting_structure": "a calculated one from the Alexandria database"}, "values": {"r²SCAN_gap_without_the_coupling_eV": 2.61, "r²SCAN_gap_with_the_coupling_eV": 2.6, "valence_top_at": "near k = (0.04, 0, 0.12)", "conduction_bottom_at": "near k = (0.67, 0, −0.58)", "valence_spin_splitting_meV": 0, "valence_spin_splitting_coefficient_α_eV_Å": 0, "conduction_spin_splitting_meV": 0, "conduction_spin_splitting_coefficient_α_eV_Å": 0}, "ground_state": {"method": "r²SCAN", "program": "dft", "energy_above_hull_meV_per_atom": 0, "magnetic_order": "none"}, "notes_on_the_results": {"notes": ["Without the coupling, neither edge is a threefold level that lies clear of the other bands, so no split-off energy is given."]}, "run_times": {"this_property": ["r²SCAN+SOC single point with band energies (14 atoms, 48 k-points, with a search for the band edges over many further k-points): 26 s on 16 vCPUs (AMD EPYC)."]}}